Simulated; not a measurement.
{"material": "LaGe on diamond(110)", "family": "contacts to diamond", "design": {"semiconductor": "diamond", "face": "(110)", "contact": "LaGe", "termination": null}, "name": "LaGe on diamond(110)", "semiconductor": "diamond", "semiconductor_face": "(110)", "contact": "LaGe", "contact_structure": "relaxed from COD 7222537", "contact_space_group": "Cmcm", "spin": "none, so any magnetic order is left out", "terminating_element": null, "segregated_element": null, "method": "Periodic cells of alternating semiconductor and contact, each with two interfaces and its own orientation of the contact, which takes the strain. The learned potential PET-MAD chose each cell's endings and arrangement. Our DFT code then relaxed all but the semiconductor's middle in r²SCAN (PAW, 480 eV). A barrier joins r²SCAN's Fermi level to the bulk's HSE06 band edges through the electrostatic potential in that middle, with spin–orbit coupling in the valence edge. It and the interface energy are means of the cell's two interfaces. The interface energy is against the bulk semiconductor and the strained contact, whose strain energy is the learned potential's, at the chemical potentials given, which are in the middle of any range that is left free, and against the pure element for any added atoms. That with no reservoir has each cell at the potentials that favour it least, of those that the two crystals allow. A relaxation has settled once its forces are under 0.12 eV/Å and the next step promises under 0.03 eV, or once they are under 0.35 eV/Å and two steps have gained under 0.03 eV.", "check_against_measurements": {"summary": "This method failed its comparison with measurements on such contacts. Against published hole barriers of 38 contacts on bare or terminated diamond, it was 0.62 eV off (root mean square), and 0.31 eV too high on average. The difference between two contacts or terminations was 0.66 eV off, which ties with the 0.67 eV of predicting none. Compounds and interface energies are unchecked. That comparison came before terminated faces were made to keep their order, and a rerun of most of those cases was no better. The calculated gap is 5.30 eV, against a measured 5.47 (as quoted by Baumann and Nemanich, Journal of Applied Physics 83, 2072, 1998). So these values are this method's, and aren't known to be a real contact's.", "properties": {}}, "notes": ["with one cell, the barrier is that of the arrangement found, and another search could give a different one", "every interface is clean and at 0 K; the search lets the outer 3 to 4 Å of each crystal mix, which for a reactive metal can take up most or all of the contact, as that may be only 11 Å thick", "the search is short and can miss the lowest arrangement, and the barriers have no image lowering or band bending", "the k-mesh is shifted to leave out the zone's centre, so states at a band's very edge aren't sampled; a negative barrier means that the Fermi level lies in the band, and its size is rough", "VASP supplied the band edges' small steps from the k-mesh to the true extrema, and the spin–orbit shift"], "electron_barrier_eV": 4.0, "hole_barrier_eV": 1.29, "hse06_band_gap_eV": 5.3, "interface_energy_J_per_m2": 3.68, "interface_energy_with_no_reservoir_J_per_m2": 4.25, "values_are": "means over the cells", "cells_without_a_result": 0, "barrier_standard_error_eV": 0.14, "barrier_standard_error_is": "from the 0.14 eV by which such a contact's cells usually scatter", "chemical_potentials_against_the_elements_eV": {"C": 0.0, "La": -0.95, "Ge": -0.95}, "cells": [{"contact_face": "(110)", "contact_strains_percent": [5.1, 3.4], "area_angstrom2": 53.8, "formula": "C144Ge12La16", "electron_barrier_eV": 4.0, "hole_barrier_eV": 1.29, "interface_energy_J_per_m2": 3.68, "k_mesh": [4, 4, 1], "largest_force_eV_per_angstrom": 0.142, "relaxation_settled": true, "thickest_mixed_layer_angstrom": 0.0, "contact_atoms": 28, "contact_atoms_over_3.6_angstrom_from_the_semiconductors": 20, "structure_from_the_learned_potential": {"lattice_angstrom": [[0.0, 7.121, 0.0], [-7.553, 0.0, 0.0], [-3.004, 1.966, 30.479]], "species": ["Ge", "Ge", "La", "La", "La", "La", "C", "C", "C", "C", "C", "C", "C", "C", "C", "C", "C", "C", "C", "C", "C", "C", "C", "C", "C", "C", "C", "C", "C", "C", "C", "C", "C", "C", "C", "C", "C", "C", "C", "C", "C", "C", "C", "C", "C", "C", "C", "C", "C", "C", "C", "C", "C", "C", "C", "C", "C", "C", "C", "C", "C", "C", "C", "C", "C", "C", "C", "C", "C", "C", "C", "C", "C", "C", "C", "C", "C", "C", "C", "C", "C", "C", "C", "C", "C", "C", "C", "C", "C", "C", "C", "C", "C", "C", "C", "C", "C", "C", "C", "C", "C", "C", "C", "C", "C", "C", "C", "C", "C", "C", "C", "C", "C", "C", "C", "C", "C", "C", "C", "C", "C", "C", "C", "C", "C", "C", "C", "C", "C", "C", "C", "C", "C", "C", "C", "C", "C", "C", "C", "C", "C", "C", "C", "C", "C", "C", "C", "C", "C", "C", "La", "La", "La", "La", "Ge", "Ge", "Ge", "Ge", "La", "La", "La", "La", "Ge", "Ge", "Ge", "Ge", "La", "La", "La", "La", "Ge", "Ge"], "cartesian_positions_angstrom": [[-6.132, 5.32, -10.964], [-6.143, 2.601, -10.904], [-2.943, 0.42, -8.899], [-0.833, 3.934, -8.916], [-6.751, 0.387, -8.843], [-4.624, 3.951, -8.656], [-1.27, 1.8, -6.962], [-2.542, 2.639, -6.964], [-6.289, 5.361, -6.938], [-5.034, 6.22, -6.947], [-3.799, 1.813, -6.898], [-7.548, 2.607, -6.891], [-2.509, 6.2, -6.853], [-0.01, 6.148, -6.879], [-1.272, 5.395, -6.848], [-3.764, 5.434, -6.875], [-5.062, 2.588, -6.794], [-6.302, 1.83, -6.822], [-1.266, 0.881, -5.688], [-2.529, 3.565, -5.694], [-3.771, 0.878, -5.672], [-7.563, 0.012, -5.669], [-6.298, 4.444, -5.678], [-5.04, 0.011, -5.68], [-7.564, 3.572, -5.675], [-1.274, 4.419, -5.671], [-2.509, 0.023, -5.655], [-3.78, 4.446, -5.676], [-5.039, 3.583, -5.649], [-6.303, 0.861, -5.656], [-2.521, 2.673, -4.423], [-5.035, 6.227, -4.419], [-1.264, 1.783, -4.425], [-0.009, 6.225, -4.406], [-6.296, 5.342, -4.412], [-2.521, 6.238, -4.4], [-3.777, 1.779, -4.41], [-0.001, 2.669, -4.41], [-1.271, 5.333, -4.406], [-5.04, 2.666, -4.395], [-3.774, 5.34, -4.409], [-6.298, 1.774, -4.398], [0.0, 0.0, -3.147], [-1.259, 4.451, -3.147], [0.0, 3.561, -3.147], [-1.259, 0.89, -3.147], [-5.036, 0.0, -3.147], [-6.294, 4.451, -3.147], [-5.036, 3.561, -3.147], [-6.294, 0.89, -3.147], [-2.518, 0.0, -3.147], [-3.777, 4.451, -3.147], [-2.518, 3.561, -3.147], [-3.777, 0.89, -3.147], [-6.294, 1.78, -1.888], [0.0, 6.231, -1.888], [-6.294, 5.341, -1.888], [0.0, 2.67, -1.888], [-3.777, 1.78, -1.888], [-5.036, 6.231, -1.888], [-3.777, 5.341, -1.888], [-5.036, 2.67, -1.888], [-1.259, 1.78, -1.888], [-2.518, 6.231, -1.888], [-1.259, 5.341, -1.888], [-2.518, 2.67, -1.888], [-5.036, 3.561, -0.629], [-6.294, 0.89, -0.629], [-5.036, 0.0, -0.629], [-6.294, 4.451, -0.629], [-2.518, 3.561, -0.629], [-3.777, 0.89, -0.629], [-2.518, 0.0, -0.629], [-3.777, 4.451, -0.629], [0.0, 3.561, -0.629], [-1.259, 0.89, -0.629], [0.0, 0.0, -0.629], [-1.259, 4.451, -0.629], [-3.777, 5.341, 0.629], [-5.036, 2.67, 0.629], [-3.777, 1.78, 0.629], [-5.036, 6.231, 0.629], [-1.259, 5.341, 0.629], [-2.518, 2.67, 0.629], [-1.259, 1.78, 0.629], [-2.518, 6.231, 0.629], [-6.294, 5.341, 0.629], [-7.553, 2.67, 0.629], [-6.294, 1.78, 0.629], [-7.553, 6.231, 0.629], [-2.518, 0.0, 1.888], [-3.777, 4.451, 1.888], [-2.518, 3.561, 1.888], [-3.777, 0.89, 1.888], [0.0, 0.0, 1.888], [-1.259, 4.451, 1.888], [0.0, 3.561, 1.888], [-1.259, 0.89, 1.888], [-5.036, 0.0, 1.888], [-6.294, 4.451, 1.888], [-5.036, 3.561, 1.888], [-6.294, 0.89, 1.888], [-1.259, 1.78, 3.147], [-2.518, 6.231, 3.147], [-1.259, 5.341, 3.147], [-2.518, 2.67, 3.147], [-6.294, 1.78, 3.147], [-7.553, 6.231, 3.147], [-6.294, 5.341, 3.147], [-7.553, 2.67, 3.147], [-3.777, 1.78, 3.147], [-5.036, 6.231, 3.147], [-3.777, 5.341, 3.147], [-5.036, 2.67, 3.147], [-2.516, 3.556, 4.396], [-1.253, 4.451, 4.396], [-6.3, 0.893, 4.402], [-5.042, 7.122, 4.4], [-3.776, 4.453, 4.402], [-3.784, 0.894, 4.412], [0.005, 3.552, 4.411], [-7.554, -0.004, 4.41], [-1.262, 0.888, 4.414], [-2.527, 0.002, 4.416], [-6.298, 4.454, 4.42], [-5.038, 3.564, 4.414], [-2.516, 2.643, 5.646], [-1.258, 5.369, 5.656], [-5.044, 6.207, 5.648], [-0.0, 6.219, 5.673], [-3.783, 5.354, 5.665], [-1.263, 1.789, 5.676], [-6.295, 1.807, 5.67], [-3.78, 1.796, 5.674], [-0.001, 2.658, 5.682], [-2.518, 6.225, 5.681], [-6.292, 5.348, 5.692], [-5.042, 2.665, 5.684], [-2.493, 3.642, 6.782], [-1.255, 4.402, 6.831], [-7.542, 0.075, 6.872], [-6.288, 0.835, 6.852], [-5.051, 0.03, 6.848], [-3.798, 0.796, 6.874], [-3.756, 4.411, 6.885], [-0.011, 3.621, 6.895], [-1.255, 0.87, 6.932], [-2.519, 0.023, 6.937], [-5.014, 3.59, 6.952], [-6.288, 4.427, 6.964], [-2.913, 2.293, 8.654], [-0.796, 5.887, 8.848], [-6.711, 2.341, 8.929], [-4.611, 5.774, 8.886], [-1.431, 3.687, 10.905], [-1.402, 0.968, 10.971], [-6.444, 4.491, 11.326], [-6.431, 0.155, 11.269], [-4.047, 2.373, 12.116], [-1.433, 5.895, 13.152], [-0.21, 2.347, 13.516], [-5.282, 5.919, 13.931], [-3.163, 1.042, 14.731], [-3.152, 3.659, 14.725], [0.159, 4.611, 15.766], [0.158, 0.105, 15.754], [-5.27, 2.353, 16.558], [-2.787, 5.916, 16.962], [-1.559, 2.371, 17.335], [-6.515, 5.928, 18.386], [-4.108, 0.957, 19.204], [-4.118, 3.752, 19.159]]}, "structure_relaxed_in_r2scan": {"lattice_angstrom": [[0.0, 7.121, 0.0], [-7.553, 0.0, 0.0], [-3.827, 1.593, 30.661]], "species": ["Ge", "Ge", "La", "La", "La", "La", "C", "C", "C", "C", "C", "C", "C", "C", "C", "C", "C", "C", "C", "C", "C", "C", "C", "C", "C", "C", "C", "C", "C", "C", "C", "C", "C", "C", "C", "C", "C", "C", "C", "C", "C", "C", "C", "C", "C", "C", "C", "C", "C", "C", "C", "C", "C", "C", "C", "C", "C", "C", "C", "C", "C", "C", "C", "C", "C", "C", "C", "C", "C", "C", "C", "C", "C", "C", "C", "C", "C", "C", "C", "C", "C", "C", "C", "C", "C", "C", "C", "C", "C", "C", "C", "C", "C", "C", "C", "C", "C", "C", "C", "C", "C", "C", "C", "C", "C", "C", "C", "C", "C", "C", "C", "C", "C", "C", "C", "C", "C", "C", "C", "C", "C", "C", "C", "C", "C", "C", "C", "C", "C", "C", "C", "C", "C", "C", "C", "C", "C", "C", "C", "C", "C", "C", "C", "C", "C", "C", "C", "C", "C", "C", "La", "La", "La", "La", "Ge", "Ge", "Ge", "Ge", "La", "La", "La", "La", "Ge", "Ge", "Ge", "Ge", "La", "La", "La", "La", "Ge", "Ge"], "cartesian_positions_angstrom": [[-5.754, 5.368, -10.971], [-5.802, 2.795, -10.883], [-2.607, 0.684, -8.948], [-0.534, 4.188, -8.986], [-6.407, 0.443, -8.878], [-4.315, 4.004, -8.593], [-1.244, 1.838, -6.932], [-2.51, 2.645, -6.933], [-6.283, 5.375, -6.891], [-5.033, 6.193, -6.926], [-3.787, 1.834, -6.922], [-7.544, 2.61, -6.838], [-2.501, 6.135, -6.936], [-0.004, 6.148, -6.925], [-1.255, 5.356, -6.824], [-3.768, 5.462, -6.745], [-5.048, 2.608, -6.788], [-6.299, 1.86, -6.826], [-1.253, 0.868, -5.709], [-2.509, 3.566, -5.68], [-3.772, 0.879, -5.698], [-7.552, 0.008, -5.698], [-6.293, 4.435, -5.672], [-5.03, 0.022, -5.683], [-7.551, 3.582, -5.664], [-1.255, 4.431, -5.655], [-2.512, 0.02, -5.692], [-3.768, 4.437, -5.652], [-5.035, 3.577, -5.645], [-6.294, 0.863, -5.668], [-2.515, 2.661, -4.416], [-5.034, 6.233, -4.411], [-1.255, 1.779, -4.418], [-0.004, 6.23, -4.414], [-6.295, 5.35, -4.412], [-2.514, 6.234, -4.413], [-3.776, 1.781, -4.411], [0.004, 2.662, -4.403], [-1.258, 5.342, -4.397], [-5.037, 2.666, -4.392], [-3.772, 5.354, -4.391], [-6.296, 1.776, -4.399], [0.0, 0.0, -3.147], [-1.259, 4.451, -3.147], [0.0, 3.561, -3.147], [-1.259, 0.89, -3.147], [-5.036, 0.0, -3.147], [-6.294, 4.451, -3.147], [-5.036, 3.561, -3.147], [-6.294, 0.89, -3.147], [-2.518, 0.0, -3.147], [-3.777, 4.451, -3.147], [-2.518, 3.561, -3.147], [-3.777, 0.89, -3.147], [-6.294, 1.78, -1.888], [0.0, 6.231, -1.888], [-6.294, 5.341, -1.888], [0.0, 2.67, -1.888], [-3.777, 1.78, -1.888], [-5.036, 6.231, -1.888], [-3.777, 5.341, -1.888], [-5.036, 2.67, -1.888], [-1.259, 1.78, -1.888], [-2.518, 6.231, -1.888], [-1.259, 5.341, -1.888], [-2.518, 2.67, -1.888], [-5.036, 3.561, -0.629], [-6.294, 0.89, -0.629], [-5.036, 0.0, -0.629], [-6.294, 4.451, -0.629], [-2.518, 3.561, -0.629], [-3.777, 0.89, -0.629], [-2.518, 0.0, -0.629], [-3.777, 4.451, -0.629], [0.0, 3.561, -0.629], [-1.259, 0.89, -0.629], [0.0, 0.0, -0.629], [-1.259, 4.451, -0.629], [-3.777, 5.341, 0.629], [-5.036, 2.67, 0.629], [-3.777, 1.78, 0.629], [-5.036, 6.231, 0.629], [-1.259, 5.341, 0.629], [-2.518, 2.67, 0.629], [-1.259, 1.78, 0.629], [-2.518, 6.231, 0.629], [-6.294, 5.341, 0.629], [-7.553, 2.67, 0.629], [-6.294, 1.78, 0.629], [-7.553, 6.231, 0.629], [-2.518, 0.0, 1.888], [-3.777, 4.451, 1.888], [-2.518, 3.561, 1.888], [-3.777, 0.89, 1.888], [0.0, 0.0, 1.888], [-1.259, 4.451, 1.888], [0.0, 3.561, 1.888], [-1.259, 0.89, 1.888], [-5.036, 0.0, 1.888], [-6.294, 4.451, 1.888], [-5.036, 3.561, 1.888], [-6.294, 0.89, 1.888], [-1.259, 1.78, 3.147], [-2.518, 6.231, 3.147], [-1.259, 5.341, 3.147], [-2.518, 2.67, 3.147], [-6.294, 1.78, 3.147], [-7.553, 6.231, 3.147], [-6.294, 5.341, 3.147], [-7.553, 2.67, 3.147], [-3.777, 1.78, 3.147], [-5.036, 6.231, 3.147], [-3.777, 5.341, 3.147], [-5.036, 2.67, 3.147], [-2.521, 3.563, 4.39], [-1.262, 4.453, 4.398], [-6.295, 0.889, 4.394], [-5.04, 7.118, 4.413], [-3.778, 4.454, 4.411], [-3.782, 0.877, 4.394], [-0.006, 3.572, 4.404], [-7.552, 0.003, 4.413], [-1.261, 0.881, 4.411], [-2.522, -0.003, 4.415], [-6.297, 4.452, 4.421], [-5.036, 3.57, 4.417], [-2.517, 2.648, 5.635], [-1.257, 5.367, 5.672], [-5.046, 6.206, 5.695], [-0.001, 6.224, 5.699], [-3.78, 5.351, 5.703], [-1.259, 1.792, 5.669], [-6.299, 1.798, 5.647], [-3.785, 1.794, 5.654], [-0.003, 2.647, 5.662], [-2.522, 6.208, 5.688], [-6.303, 5.359, 5.714], [-5.044, 2.661, 5.675], [-2.501, 3.608, 6.775], [-1.253, 4.361, 6.831], [-7.547, 0.088, 6.922], [-6.298, 0.879, 6.812], [-5.055, 0.098, 6.93], [-3.79, 0.78, 6.762], [-3.76, 4.384, 6.918], [-0.008, 3.618, 6.833], [-1.272, 0.858, 6.892], [-2.526, 0.042, 6.935], [-5.037, 3.569, 6.936], [-6.305, 4.383, 6.946], [-3.094, 2.256, 8.621], [-1.037, 5.817, 8.872], [-6.874, 2.069, 8.965], [-4.848, 5.55, 8.933], [-1.55, 3.472, 10.89], [-1.597, 0.91, 10.988], [-6.498, 4.349, 11.454], [-6.59, -0.096, 11.393], [-4.25, 2.202, 12.165], [-1.742, 5.731, 13.072], [-0.403, 2.154, 13.549], [-5.555, 5.768, 14.123], [-3.28, 0.84, 14.848], [-3.169, 3.482, 14.859], [-0.4, 4.404, 15.811], [-0.347, -0.081, 15.805], [-5.611, 2.145, 16.516], [-3.208, 5.726, 17.113], [-1.87, 2.142, 17.596], [-6.919, 5.707, 18.495], [-4.616, 0.855, 19.252], [-4.695, 3.515, 19.2]]}}], "notes_on_the_results": {"notes": ["the search could add or remove atoms at the chemical potentials given, as if from a reservoir, and the interface energy includes what that gained; had the two crystals been their only source, with pure elements left over, the same cells would give 4.25 J/m², or less if those elements reacted in turn"]}, "run_times": ["structure search with the learned potential PET-MAD (172 atoms): 821 s on 16 vCPUs (Intel Xeon).", "r²SCAN relaxation in our DFT code (172 atoms): 706 s on 16 vCPUs (AMD EPYC).", "r²SCAN single point in our DFT code (172 atoms): 684 s on 16 vCPUs (AMD EPYC)."]}